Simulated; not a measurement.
{"material": "amorphous SiO₂/largely crystalline HfO₂ with an oxide layer of 75% Tc and 25% B", "family": "dipole layers between amorphous silica and largely crystalline hafnia", "design": {"dopant": "B", "codopant": "Tc", "share": 75}, "added_cations_1e14_per_cm2": {"B": 1.81, "Tc": 5.44}, "method": "Learned potentials made this structure. NEP89 quenched the two films, and PET-MAD relaxed them, and then, with every mass set to 25 u, melted the middle of the stack at 5000 K, held it at 3200 K for 4.5 ps, cooled it to 1400 K in 9 ps and then to 100 K, and relaxed it. r²SCAN at 500 eV (PAW, Γ point, dipole correction) then relaxed it for up to 12 steps, towards 0.12 eV/Å. Atoms tagged 0 stayed where the potentials put them, and those tagged 2 moved as one body. The undoped stacks' and crystalline oxides' values were calculated beforehand in the DFT code, with the same PAW files. A threshold shift is the vacuum step of a blank, which is the same stack with a layer of HfO₂, less this stack's. In trials with Tc alone, no chain of bonds joined the silica to the hafnia in 8 of 11 cells. The shift of such a cell is that of two separate faces with the oxide between them, and not of a bonded gate stack.", "check_against_measurements": "This method missed its check: for six elements, differences between mean shifts were 0.32 V off, where 0.25 was allowed and predicting no change gives 0.44. That supports a large change's direction, and not its size. The other quantities are unchecked. No measured shift was compared for B. No measured shift was compared for Tc.", "limits": "There is no silicon channel, gate metal or fixed charge, and the layer was put at the interface by hand. The potentials have no explicit long-range electrostatics. PET-MAD's energies favour large dipoles more than r²SCAN's do, so it probably exaggerates differences between layers. The slab's free faces can set its gap. The melt's height is fixed by an assumed volume for each oxide, which the added thickness mostly repeats.", "note": "This is one small glass. Its step scatters from glass to glass by 0.6 to 1.2 V, depending on the layer, so only the mean of many is a prediction. A state's shares are as the DFT code divides it among the atoms, and another division would give other shares.", "zero_of_the_shifts": "The blank only adds HfO₂ to HfO₂, which should shift nothing, yet its vacuum step lies 0.26 ± 0.05 V from that of the stack with no layer, for an unknown cause. So the zero of these shifts is unsure by about that much, and those from the blank were mostly more negative than the measured ones.", "r2SCAN": {"vacuum_step_hafnia_less_silica_eV": -0.794, "slab_gap_eV": 1.75, "highest_filled_state_shares": {"O": 0.95, "Si": 0.0, "Hf": 0.05, "Tc": 0.0, "B": 0.0}, "lowest_empty_state_shares": {"O": 0.49, "Si": 0.0, "Hf": 0.03, "Tc": 0.48, "B": 0.0}, "threshold_shift_V": -0.174, "largest_force_left_eV_per_angstrom": 0.241, "dopants": {"B": {"effective_coordination_number": 2.99, "oxygen_bond_angstrom": 1.374, "share_of_its_oxygens_on_Si": 0.8, "share_of_its_oxygens_on_Hf": 0.0}, "Tc": {"effective_coordination_number": 3.88, "oxygen_bond_angstrom": 1.728, "share_of_its_oxygens_on_Si": 0.08, "share_of_its_oxygens_on_Hf": 0.42}}, "Si_O_Si_bridges": 45, "oxygens_on_one_Si": 6, "O_O_bonds": 0}, "structure_from_the_learned_potentials": {"cell_angstrom": [10.5, 10.5, 32.0], "elements": "O O O Si O O Si O O Si Si Si O O Si Si O Si O Si O Si Si Si O O Si O Si O O O Si Si O O Si O O Si O O Si O O O O O O O O O O Si O Si Si O O Si O O O O O O O O Si O O O O Hf Hf O O O O O O O O Hf Hf O O Hf O O O Hf O O O O Hf Hf O O O O Hf O Hf O O O Hf O Hf Hf O O O O O Hf Hf Hf O O O Hf Hf O O Hf O Hf O O O Hf O Hf O O O O Hf O Hf O O Tc O O O Tc O O Tc Tc O O O O O O O O O O O Tc Tc O B O O O O B O O", "tags": "01101111001111000100001000001101110101111011110100001100111001111000101021211221222121121211111111222211122221221211122112212211122222112112221111111111111111111111111111111111", "positions_angstrom": [[9.99, 1.163, 5.603], [6.914, 1.081, 11.242], [4.173, 8.6, 13.268], [6.334, 0.602, 7.393], [9.97, 7.944, 9.58], [9.45, 4.799, 12.029], [9.181, 3.457, 11.187], [8.972, 9.352, 17.206], [8.33, 4.993, 8.096], [7.31, 4.896, 9.36], [10.471, 1.675, 9.47], [4.419, 8.874, 10.016], [7.975, 9.146, 10.569], [10.474, 3.056, 10.326], [10.016, 8.405, 7.984], [2.273, 7.023, 7.213], [2.165, 5.665, 6.315], [8.06, 7.647, 13.417], [5.89, 4.426, 8.679], [10.462, 2.546, 6.392], [2.137, 4.033, 8.385], [7.879, 7.685, 6.17], [3.663, 3.315, 11.631], [8.198, 4.75, 6.479], [9.816, 9.944, 7.483], [5.176, 10.099, 6.841], [4.969, 8.501, 7.063], [7.59, 0.715, 6.375], [6.175, 1.71, 12.55], [7.568, 6.408, 10.036], [8.616, 7.689, 7.608], [9.11, 8.107, 14.551], [1.781, 5.46, 12.482], [8.594, 7.657, 10.472], [2.608, 6.528, 8.738], [7.811, 3.726, 10.354], [9.007, 10.452, 6.158], [2.9, 4.277, 12.715], [3.714, 4.284, 10.311], [7.726, 0.178, 10.174], [2.919, 1.867, 11.384], [3.49, 7.952, 6.619], [2.913, 8.298, 12.265], [8.884, 7.392, 12.059], [9.108, 0.927, 9.859], [5.403, 0.436, 13.203], [8.546, 9.016, 5.406], [0.628, 5.077, 13.59], [6.987, 0.029, 8.758], [0.841, 7.789, 7.262], [8.214, 6.169, 5.636], [1.482, 3.083, 6.032], [3.482, 7.813, 10.815], [5.503, 9.379, 12.759], [6.249, 7.796, 6.325], [5.566, 3.624, 7.281], [2.482, 5.107, 9.584], [6.867, 8.735, 13.33], [1.176, 0.688, 9.866], [2.477, 4.132, 6.8], [10.492, 2.224, 7.975], [9.017, 2.304, 12.318], [5.528, 9.248, 11.136], [3.581, 10.258, 9.776], [2.112, 7.025, 12.849], [5.664, 2.043, 7.593], [4.088, 3.887, 6.652], [4.992, 8.235, 8.652], [2.472, 0.416, 10.79], [6.736, 4.058, 6.232], [1.489, 5.424, 10.854], [9.41, 3.754, 6.049], [3.547, 0.391, 24.58], [8.871, 0.289, 22.462], [2.134, 5.648, 25.065], [0.904, 9.191, 15.951], [2.356, 9.125, 22.884], [8.755, 2.149, 26.544], [8.757, 9.145, 26.546], [2.395, 5.576, 22.876], [1.019, 0.398, 24.779], [6.27, 3.899, 24.78], [0.697, 9.149, 26.591], [6.496, 5.677, 21.201], [10.051, 0.397, 26.172], [1.562, 2.295, 19.41], [7.533, 7.444, 21.091], [2.135, 9.148, 25.065], [9.6, 3.9, 17.545], [8.756, 5.649, 26.547], [5.849, 1.527, 19.118], [9.121, 3.861, 22.508], [7.632, 2.186, 22.914], [0.274, 3.791, 21.106], [7.674, 5.623, 22.921], [4.916, 9.087, 22.832], [3.817, 7.363, 22.518], [6.496, 2.257, 21.134], [8.798, 7.392, 24.587], [3.505, 9.146, 26.538], [8.799, 0.393, 24.589], [0.696, 2.149, 26.593], [1.003, 9.181, 21.218], [10.167, 5.631, 22.641], [1.089, 5.762, 21.137], [6.271, 0.4, 24.779], [3.546, 3.895, 24.582], [1.018, 3.898, 24.777], [4.798, 7.398, 26.166], [10.041, 0.107, 20.72], [7.387, 9.149, 25.072], [2.133, 2.149, 25.064], [7.591, 9.121, 22.96], [5.944, 2.148, 26.593], [4.99, 5.618, 22.612], [6.67, 9.326, 19.044], [10.097, 1.971, 22.416], [4.798, 0.397, 26.165], [10.051, 3.897, 26.171], [3.508, 8.48, 19.39], [5.037, 7.397, 20.752], [1.02, 7.397, 24.779], [6.272, 7.399, 24.781], [3.717, 3.874, 22.424], [4.798, 3.898, 26.166], [5.945, 5.647, 26.594], [8.452, 5.797, 19.199], [6.243, 9.066, 21.341], [4.907, 1.955, 22.267], [7.385, 2.149, 25.071], [3.504, 2.146, 26.535], [3.505, 5.649, 26.536], [0.698, 5.647, 26.591], [10.051, 7.397, 26.171], [7.702, 3.92, 21.019], [9.03, 7.395, 22.485], [3.548, 7.394, 24.58], [2.544, 2.287, 22.968], [10.087, 9.154, 22.78], [8.796, 3.896, 24.589], [7.386, 5.649, 25.073], [5.945, 9.15, 26.593], [3.478, 0.418, 22.403], [9.472, 0.394, 15.016], [7.255, 0.375, 21.113], [9.746, 5.465, 18.14], [3.472, 6.425, 18.618], [5.832, 5.429, 19.05], [4.35, 9.964, 20.563], [5.814, 0.039, 18.185], [7.147, 2.375, 13.702], [1.823, 0.612, 21.267], [9.753, 9.391, 15.72], [0.344, 1.944, 20.503], [3.912, 3.756, 17.995], [6.087, 7.266, 16.333], [1.773, 9.175, 19.307], [6.566, 0.344, 16.731], [2.473, 7.427, 20.986], [0.77, 5.604, 19.061], [9.452, 2.117, 19.573], [4.266, 9.788, 17.819], [5.153, 2.9, 12.124], [5.117, 3.906, 20.74], [9.127, 3.775, 14.152], [6.172, 5.925, 15.313], [4.17, 4.898, 19.165], [7.371, 6.248, 13.924], [9.903, 4.57, 13.318], [4.644, 5.621, 14.691], [2.892, 4.642, 20.563], [9.711, 6.543, 16.832], [2.196, 9.762, 11.95], [8.427, 2.788, 13.475], [6.674, 4.595, 16.2], [10.398, 7.432, 20.938]]}, "structure_after_r2SCAN": {"cell_angstrom": [10.5, 10.5, 32.0], "elements": "O O O Si O O Si O O Si Si Si O O Si Si O Si O Si O Si Si Si O O Si O Si O O O Si Si O O Si O O Si O O Si O O O O O O O O O O Si O Si Si O O Si O O O O O O O O Si O O O O Hf Hf O O O O O O O O Hf Hf O O Hf O O O Hf O O O O Hf Hf O O O O Hf O Hf O O O Hf O Hf Hf O O O O O Hf Hf Hf O O O Hf Hf O O Hf O Hf O O O Hf O Hf O O O O Hf O Hf O O Tc O O O Tc O O Tc Tc O O O O O O O O O O O Tc Tc O B O O O O B O O", "tags": "01101111001111000100001000001101110101111011110100001100111001111000101021211221222121121211111111222211122221221211122112212211122222112112221111111111111111111111111111111111", "positions_angstrom": [[9.99, 1.163, 5.603], [6.923, 1.066, 11.236], [4.171, 8.586, 13.262], [6.334, 0.602, 7.393], [9.983, 7.947, 9.572], [9.423, 4.816, 12.0], [9.182, 3.462, 11.169], [9.74, 9.529, 17.09], [8.33, 4.993, 8.096], [7.31, 4.896, 9.36], [10.477, 1.672, 9.471], [4.425, 8.867, 10.023], [7.983, 9.14, 10.564], [10.483, 3.054, 10.323], [10.016, 8.405, 7.984], [2.273, 7.023, 7.213], [2.165, 5.665, 6.315], [8.283, 7.872, 13.437], [5.89, 4.426, 8.679], [10.462, 2.546, 6.392], [2.137, 4.033, 8.385], [7.879, 7.685, 6.17], [3.668, 3.308, 11.629], [8.198, 4.75, 6.479], [9.816, 9.944, 7.483], [5.176, 10.099, 6.841], [4.969, 8.501, 7.063], [7.59, 0.715, 6.375], [6.175, 1.68, 12.546], [7.59, 6.4, 10.056], [8.616, 7.689, 7.608], [9.311, 8.787, 14.283], [1.787, 5.453, 12.476], [8.617, 7.656, 10.475], [2.608, 6.528, 8.738], [7.816, 3.707, 10.325], [9.007, 10.452, 6.158], [2.91, 4.275, 12.712], [3.723, 4.283, 10.309], [7.735, 0.171, 10.167], [2.91, 1.871, 11.373], [3.49, 7.952, 6.619], [2.907, 8.296, 12.268], [8.977, 7.441, 12.052], [9.118, 0.92, 9.856], [5.438, 0.39, 13.204], [8.546, 9.016, 5.406], [0.614, 5.063, 13.554], [6.987, 0.029, 8.758], [0.841, 7.789, 7.262], [8.214, 6.169, 5.636], [1.482, 3.083, 6.032], [3.477, 7.814, 10.815], [5.517, 9.332, 12.758], [6.249, 7.796, 6.325], [5.566, 3.624, 7.281], [2.488, 5.104, 9.584], [6.855, 8.628, 13.324], [1.184, 0.684, 9.857], [2.477, 4.132, 6.8], [10.492, 2.224, 7.975], [9.022, 2.318, 12.306], [5.546, 9.217, 11.134], [3.596, 10.257, 9.786], [2.104, 7.02, 12.842], [5.664, 2.043, 7.593], [4.088, 3.887, 6.652], [4.992, 8.235, 8.652], [2.476, 0.414, 10.789], [6.736, 4.058, 6.232], [1.493, 5.413, 10.848], [9.41, 3.754, 6.049], [3.845, 0.199, 24.159], [9.175, 0.111, 22.029], [2.432, 5.456, 24.644], [1.434, 9.277, 15.457], [2.655, 8.913, 22.462], [9.053, 1.957, 26.124], [9.055, 8.953, 26.125], [2.68, 5.398, 22.453], [1.317, 0.206, 24.359], [6.568, 3.708, 24.359], [0.995, 8.957, 26.171], [6.756, 5.473, 20.839], [10.349, 0.206, 25.751], [2.054, 2.148, 19.16], [7.828, 7.21, 20.653], [2.433, 8.956, 24.645], [10.409, 3.865, 16.744], [9.054, 5.458, 26.126], [6.167, 1.332, 18.691], [9.416, 3.687, 22.077], [7.932, 2.004, 22.485], [0.566, 3.63, 20.684], [7.968, 5.426, 22.514], [5.222, 8.899, 22.412], [4.092, 7.183, 22.104], [6.79, 2.062, 20.717], [9.096, 7.2, 24.167], [3.803, 8.954, 26.117], [9.097, 0.202, 24.168], [0.994, 1.957, 26.172], [1.283, 8.989, 20.789], [10.454, 5.455, 22.225], [1.377, 5.593, 20.709], [6.569, 0.208, 24.359], [3.844, 3.703, 24.161], [1.316, 3.706, 24.356], [5.096, 7.206, 25.746], [10.333, -0.054, 20.299], [7.685, 8.957, 24.652], [2.431, 1.957, 24.644], [7.892, 8.92, 22.521], [6.242, 1.956, 26.172], [5.27, 5.43, 22.241], [7.0, 9.143, 18.661], [10.39, 1.801, 21.967], [5.096, 0.205, 25.745], [10.349, 3.706, 25.75], [3.796, 8.317, 18.951], [5.322, 7.188, 20.352], [1.318, 7.205, 24.358], [6.57, 7.208, 24.361], [3.997, 3.686, 22.014], [5.096, 3.706, 25.745], [6.243, 5.456, 26.173], [8.867, 5.448, 18.408], [6.55, 8.856, 20.916], [5.203, 1.744, 21.844], [7.683, 1.957, 24.651], [3.802, 1.954, 26.115], [3.803, 5.457, 26.116], [0.996, 5.455, 26.171], [10.349, 7.205, 25.75], [8.002, 3.741, 20.585], [9.315, 7.208, 22.062], [3.846, 7.202, 24.16], [2.837, 2.107, 22.536], [10.383, 8.971, 22.355], [9.094, 3.704, 24.168], [7.684, 5.457, 24.653], [6.243, 8.958, 26.172], [3.792, 0.211, 21.987], [10.196, 0.84, 15.106], [7.543, 0.188, 20.705], [10.303, 5.361, 17.51], [3.806, 6.269, 18.159], [6.162, 5.218, 18.688], [4.637, 9.759, 20.15], [6.168, -0.158, 17.762], [7.152, 2.344, 13.689], [2.116, 0.388, 20.892], [10.32, 9.718, 15.528], [0.716, 1.765, 20.095], [4.226, 3.603, 17.619], [6.105, 7.11, 16.412], [2.071, 9.011, 18.871], [6.973, 0.108, 16.327], [2.76, 7.261, 20.552], [1.18, 5.516, 18.639], [9.973, 1.941, 18.985], [4.609, 9.634, 17.392], [5.152, 2.865, 12.114], [5.411, 3.713, 20.357], [9.078, 3.81, 14.115], [6.538, 5.92, 15.288], [4.481, 4.766, 18.773], [7.987, 6.489, 14.276], [9.876, 4.591, 13.29], [5.218, 5.614, 14.298], [3.214, 4.499, 20.14], [10.337, 6.594, 16.336], [2.192, 9.762, 11.946], [8.416, 2.799, 13.453], [6.95, 4.512, 16.09], [10.672, 7.241, 20.515]]}, "run_times": ["melt and quench of 2 cells with the learned potential PET-MAD, 64 runs (176 atoms): 3,810 to 7,221 s each on 4 vCPUs (AMD EPYC).", "r²SCAN relaxation, 127 runs (176 atoms): 197 to 989 s each on 16 vCPUs (AMD EPYC, Intel Xeon).", "HSE06 single point, 3 runs (176 atoms): 1,290 to 1,454 s each on 16 vCPUs (AMD EPYC, Intel Xeon)."]}